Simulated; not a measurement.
{"formula": "Rb2TlLaCl6", "space_group": "P2_1/c", "property": "orbital make-up of the electronic states", "method": {"name": "r²SCAN+rVV10, with Löwdin's projections of the states", "program": "our DFT code", "known_error": "In our tests on 61 crystals, our DFT code and VASP agreed within 0.05 eV on a centre and 1 point on a share nine times in ten, but another choice of orbitals often changes a share by 10 to 60% of itself, and typically moves a centre by 0.1 eV, or by 0.3 for an early metal's d and 0.7 for a metal's p."}, "notes": ["Our DFT code projects the states on free atoms' orbitals, made orthogonal by Löwdin's method, and our own script averages over energy, so counts and shares are approximate.", "A shell's centre is the mean energy of the middle 80% of its filled states, over all its element's atoms, and its marks are the means around their 10% and 90% points. Its count includes its share of the bonds, so a formally empty shell has one too.", "Energies are from the valence-band top, and states are counted down to −12 eV, or −17 for Rb 4p, Tl 6s, Tl 6p, La 5d and Cl 3p. A shell may have gaps between its marks, so its centre is a mean and needn't be a level. Weight in a distant band can pull a mark far out, and the centre too.", "The shares of the highest filled and the lowest empty state are means over any states that are degenerate with them. Those within 0.3 eV can differ, since a flatter band nearby can outweigh that state.", "The rest of the states lies in shells that aren't named, such as most elements' outer s, or in no orbital, as between the atoms. Most metals' empty p shells aren't projected on, so their neighbours' counts and shares take in part of that weight.", "The d shell of La is wide enough to take in part of the neighbours' states, so its weight in the filled states can be too high.", "The f shell of La is empty in the free atom, so its count is mixed in from other states, and its weight in the filled states depends much on the projection.", "r²SCAN puts the empty f levels of La too low, so their share of the lowest empty states can be too high.", "These states are calculated without spin–orbit coupling, which would split Rb 4p and Tl 6p.", "The remaining notes are on the crystal's structure and ground state.", "Without spin–orbit coupling, the gap in r²SCAN+rVV10 of a halide of Tl or Pb is typically about 10% too narrow.", "With spin–orbit coupling a gap in r²SCAN+rVV10 is usually too narrow, so it needn't be nearer the real one than the gap without."], "values": {"filled_shells": {"Rb 4p": {"electrons_per_atom": 6.0, "centre_eV": -9.01, "lower_mark_eV": -9.1, "upper_mark_eV": -9.0}, "Tl 6s": {"electrons_per_atom": 1.9, "centre_eV": -2.75, "lower_mark_eV": -4.1, "upper_mark_eV": -0.1}, "Tl 6p": {"electrons_per_atom": 0.7, "centre_eV": null, "lower_mark_eV": null, "upper_mark_eV": -1.5}, "La 5d": {"electrons_per_atom": 1.6, "centre_eV": null, "lower_mark_eV": null, "upper_mark_eV": -1.5}, "La 4f": {"electrons_per_atom": 0.2, "centre_eV": -1.3, "lower_mark_eV": -1.8, "upper_mark_eV": -0.6}, "Cl 3p": {"electrons_per_atom": 5.6, "centre_eV": -1.56, "lower_mark_eV": -2.4, "upper_mark_eV": -1.0}}, "shares_within_0.3_eV_of_the_valence_band_top_percent": {"Cl 3p": 61, "Tl 6s": 32, "La 5d": 2, "La 4f": 1, "the rest": 3}, "shares_within_0.3_eV_of_the_conduction_band_bottom_percent": {"La 4f": 95, "Tl 6p": 2, "Cl 3p": 1, "La 5d": 1, "the rest": 2}, "shares_of_the_highest_filled_state_percent": {"Cl 3p": 62, "Tl 6s": 33, "La 4f": 2, "the rest": 2}, "shares_of_the_lowest_empty_state_percent": {"La 4f": 95, "Tl 6p": 3, "the rest": 2}}, "structure": {"cell": {"a": 7.564, "b": 8.3, "c": 12.752, "beta": 122.09}, "sites": [["Rb", "4e", 0.2058, 0.0845, 0.7435], ["Tl", "2a", 0, 0, 0], ["La", "2d", 0.5, 0, 0.5], ["Cl", "4e", 0.1461, 0.1733, 0.4473], ["Cl", "4e", 0.2614, 0.7179, 0.4259], ["Cl", "4e", 0.3999, 0.0592, 0.2601]], "relaxed_in": "r²SCAN+rVV10", "starting_structure": "a calculated one from the Alexandria database"}, "ground_state": {"method": "r²SCAN+rVV10", "program": "our DFT code", "energy_above_hull_meV_per_atom": 61, "magnetic_order": "none"}, "notes_on_the_results": {"notes": ["Part of Tl 6p lies far down, among the s bands, which pull its lower mark down to −13.9 eV, and can pull its centre too, which comes out at −4.44 eV, so neither is given as a value.", "Part of La 5d lies far down, among the s bands, which pull its lower mark down to −13.8 eV, and can pull its centre too, which comes out at −3.65 eV, so neither is given as a value.", "The highest energy at which Rb 4p holds most of the states is −8.94 eV, and the next band begins 4.80 eV above that."]}, "run_times": {"this_property": ["Our DFT code, r²SCAN+rVV10 single point with density of states (20 atoms, 36 k-points, 280-point k-mesh for the density of states): 37 s on 16 vCPUs (AMD EPYC)."]}}